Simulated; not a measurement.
{"reaction": "RuI2 → RuI + I", "what": "Loss of I from ruthenium diiodide as a radical, in the gas", "about": "Each species is calculated as one uncharged molecule in vacuum, in its lowest form found, whatever its form in a real solid, liquid or vapour. Molecules are chosen to fill series, and some have never been made.", "series": ["Loss of I from MI2 as a radical, in the gas", "Loss of X from RuX2 as a radical, in the gas", "Loss of I from RuIₙ as a radical, in the gas"], "method": {"program": "The DFT code, in Gaussian basis sets, with all electrons and scalar relativity (X2C).", "structures": "Shapes, conformers and spins were searched with the learned potential OrbMol-v2. The lowest few of each spin were then relaxed in PBE0-D3(BJ), which also gave the harmonic vibrations. That used x2c-TZVPPall on C and H, and the energies' basis on other atoms.", "energies": "Single points on those structures, each with a search for lower electronic states, in x2c-TZVPPall (quadruple zeta from K on) with added diffuse functions, and with no counterpoise correction. Open shells are unrestricted, and so is a singlet where that lowers it. Each species has the spin that is lowest in ωB97M-V, which is the main method. ωB97M(2) is a double hybrid. Its second-order term can fail badly for a partly filled d shell, above all in the first row.", "CCSD(T)": "On restricted Hartree–Fock orbitals, in x2c-TZVPPall, plus MP2's change on going to x2c-QZVPPall with added diffuse functions. Hf to Hg instead have cc-pwCVTZ-PP and cc-pwCVQZ-PP, with core potentials. The valence is correlated, with any shells just under it, and the rest is frozen. It isn't extrapolated to a complete basis. Where CCSD(T)'s reference wasn't Hartree–Fock's lowest determinant, both runs of MP2 kept that reference, by maximum overlap. ", "thermal_terms": "An ideal gas at 1 bar, of rigid rotors with PBE0-D3(BJ)'s unscaled harmonic vibrations. The entropy of modes under about 100 cm⁻¹ is damped by Grimme's formula. Only one conformer counts, so entropies and free energies of floppy molecules are rough. All the methods share these terms, and the spin–orbit shift.", "charges_and_bond_orders": "Intrinsic charges and spin populations come from the DFT code's own form of intrinsic atomic orbitals, and bond orders are Wiberg–Mayer indices in similar orbitals.", "spin_orbit_coupling": "Its shift is that of self-consistent two-component PBE0, in a triple-zeta basis with spin–orbit core potentials on heavy atoms. A light degenerate radical has its first-order lowering instead, and a free F, Cl or Br atom has its hydride's shift plus that lowering (an atom's from the DFT code's built-in PBE atom)."}, "check_against_measurements": "This reaction counts as unchecked, as the check had too few cases like it. On 30 measured transition metals' bond enthalpies (nearly all to F, Cl or methyl, and none of them to Zr or Hf), ωB97M-V is off by a mean of 18 kJ/mol (4.8%), and passes the marks that were set beforehand.", "check_of_the_search": "Of 139 random reactions that were searched again, with 2.5 times the effort and other random starts, 0 of 263 species and 2 of 32 saddles came out over 4 kJ/mol lower. The largest fall in a barrier was 41 kJ/mol (13%). The reaction enthalpies moved by a mean of 0.1 kJ/mol (0.04%). That leaves out 1 whose repeat hadn't ended.", "doubts": ["RuI has a degenerate ground state, whose spin–orbit lowering (about 19 kJ/mol to first order) is treated only roughly, and may be missed in part or wholly. Every method shares that error.", "Some of these results are doubtful; see the notes after them."], "products_less_reactants": {"enthalpy_at_298_K_kJ_per_mol": {"ωB97M-V": 235.9, "PBE0-D3(BJ)": 270.6, "r²SCAN-D4": 287.4, "ωB97M(2)": 266.2, "CCSD(T)": 270.1}, "agreement": "The 5 values agree on its sign. They span 52 kJ/mol, or 22% of ωB97M-V's.", "its_parts_kJ_per_mol": {"ωB97M-V electronic energy": 269.3, "spin–orbit shift": -31.4, "PBE0-D3(BJ) zero-point energy": -1.7, "heating to 298 K": -0.4}, "PBE0-D3(BJ)_entropy_at_298_K_J_per_mol_K": 123, "ωB97M-V_Gibbs_energy_at_1_bar_kJ_per_mol": {"298 K": 199, "500 K": 172, "700 K": 146}, "D3(BJ)_dispersion's_part_of_PBE0's_value_kJ_per_mol": 6.0}, "the_broken_bond_in_PBE0-D3(BJ)": {"ligand": "I", "distances_Å": {"Ru–I": 2.556}, "bond_order": 0.89, "relaxed_force_constant_N_per_m": 172, "ligand's_intrinsic_charge_e": -0.37, "ligand's_Bader_charge_e": -0.37, "electronic_energy_to_part_the_unrelaxed_fragments_kJ_per_mol": 304, "their_relaxation_afterwards_kJ_per_mol": {"the rest": 0, "the ligand": 0}}, "ceilings_on_the_rate": {"method": "A rough ceiling, as no path was searched: the equilibrium constant, times the rate at which the two products would rejoin if every collision of hard spheres 5 Å across did so, and at most kT/h. A barrier to rejoining, a change of spin or the need to line up makes the real rate lower, perhaps by powers of ten. It's the forward rate alone, in the high-pressure limit, so a small molecule at a reactor's pressure can be far slower, and a surface far faster. The rates aren't checked against measurements, and an error of 10 kJ/mol changes one 8-fold at 300 °C. The methods share their entropies, whose error can be tenfold too, and isn't in the spread.", "200 °C": {"log10_of_the_rate_per_s": {"ωB97M-V": -9.8, "PBE0-D3(BJ)": -13.6, "r²SCAN-D4": -15.5, "ωB97M(2)": -13.2, "CCSD(T)": -13.6}, "spread_across_methods_in_powers_of_ten": 5.7, "in_ωB97M-V": {"set_by": "the products' parting", "ΔH_kJ_per_mol": 235, "log10_of_the_prefactor_of_exp(−ΔH/RT)_per_s": 16.1}}, "300 °C": {"log10_of_the_rate_per_s": {"ωB97M-V": -5.2, "PBE0-D3(BJ)": -8.4, "r²SCAN-D4": -9.9, "ωB97M(2)": -8.0, "CCSD(T)": -8.4}, "spread_across_methods_in_powers_of_ten": 4.7, "in_ωB97M-V": {"set_by": "the products' parting", "ΔH_kJ_per_mol": 234, "log10_of_the_prefactor_of_exp(−ΔH/RT)_per_s": 16.1}}, "400 °C": {"log10_of_the_rate_per_s": {"ωB97M-V": -2.0, "PBE0-D3(BJ)": -4.7, "r²SCAN-D4": -6.0, "ωB97M(2)": -4.4, "CCSD(T)": -4.7}, "spread_across_methods_in_powers_of_ten": 4.0, "in_ωB97M-V": {"set_by": "the products' parting", "ΔH_kJ_per_mol": 233, "log10_of_the_prefactor_of_exp(−ΔH/RT)_per_s": 16.1}}}, "species": [{"species": "RuI2", "name": "ruthenium diiodide", "formula": "I2Ru", "spin": "quintet", "⟨S²⟩_in_ωB97M-V": 6.013, "spins_tried": ["singlet", "triplet", "quintet"], "electronic_energies_of_other_low_spins_over_this_one_kJ_per_mol": {"broken-symmetry triplet (a mixture of spins, with ⟨S²⟩ = 3.00 in ωB97M-V)": {"ωB97M-V": 78.9, "PBE0-D3(BJ)": 73.4, "r²SCAN-D4": 65.9, "ωB97M(2)": 84.1}}, "starts_relaxed": {"by the learned potential": 26, "by DFT, until clearly higher": 9}, "in_PBE0-D3(BJ)": {"bonds_to_the_centre": [{"ligand": "I", "count": 2, "distances_Å": {"Ru–I": 2.556}, "bond_order": 0.89, "relaxed_force_constant_N_per_m": 172, "ligand's_intrinsic_charge_e": -0.37}], "angles_degrees": {"I–Ru–I": [180]}, "centre's_charge_e": {"intrinsic": 0.75, "Bader": 0.74}, "centre's_intrinsic_spin_population": 3.46, "dipole_moment_D": 0.0, "highest_filled_level_eV": -7.44, "orbital_gap_eV": 3.32, "zero_point_energy_kJ_per_mol": 3.0, "entropy_at_298_K_J_per_mol_K": 327, "strongest_harmonic_infrared_bands_[cm⁻¹,km/mol]": [[275, 83]], "atoms_Å": "Ru 0.000 0.000 0.000; I -2.154 0.520 1.274; I 2.153 -0.522 -1.275"}}, {"species": "RuI", "name": "ruthenium monoiodide", "formula": "IRu", "spin": "quartet", "⟨S²⟩_in_ωB97M-V": 3.76, "spins_tried": ["doublet", "quartet", "sextet"], "electronic_energies_of_other_low_spins_over_this_one_kJ_per_mol": {"broken-symmetry doublet (a mixture of spins, with ⟨S²⟩ = 1.75 in ωB97M-V)": {"ωB97M-V": 65.9, "PBE0-D3(BJ)": 65.6, "r²SCAN-D4": 60.8, "ωB97M(2)": 68.3}}, "starts_relaxed": {"by the learned potential": 30, "by DFT, until clearly higher": 3}, "in_PBE0-D3(BJ)": {"bonds_to_the_centre": [{"ligand": "I", "count": 1, "distances_Å": {"Ru–I": 2.565}, "bond_order": 0.93, "relaxed_force_constant_N_per_m": 153, "ligand's_intrinsic_charge_e": -0.42}], "centre's_charge_e": {"intrinsic": 0.42, "Bader": 0.42}, "centre's_intrinsic_spin_population": 2.97, "dipole_moment_D": 4.75, "highest_filled_level_eV": -5.99, "orbital_gap_eV": 3.11, "zero_point_energy_kJ_per_mol": 1.3, "entropy_at_298_K_J_per_mol_K": 269, "strongest_harmonic_infrared_bands_[cm⁻¹,km/mol]": [[214, 10]], "atoms_Å": "Ru 0.000 0.000 0.000; I 0.271 1.135 2.285"}}, {"species": "I", "name": "iodine atom", "formula": "I", "smiles": "[I]", "spin": "doublet", "⟨S²⟩_in_ωB97M-V": 0.753}], "notes_on_the_results": {"doubts": ["ωB97M-V's reaction energy is 34 kJ/mol below CCSD(T)'s 304 (both electronic), so the main value is unsure.", "RuI2 has a degenerate ground state, whose spin–orbit lowering (about 12 kJ/mol to first order) is treated only roughly, and may be missed in part or wholly. Every method shares that error.", "The DFT code warned of RuI in CCSD(T) (reference not lowest), so that method's value is less sure."]}, "run_times": ["search over shapes, conformers and spins, with the learned potential OrbMol-v2, 2 runs (2 to 3 atoms): 8 to 10 s each on 4 vCPUs (AMD EPYC).", "PBE0-D3(BJ) relaxations and vibrations, in the DFT code, 3 runs (1 to 3 atoms): 6 to 5,559 s each on 4 vCPUs (AMD EPYC).", "single points in four functionals, with PBE0's charges and bond orders, in the DFT code, 5 runs (1 to 3 atoms): 7 to 1,046 s each on 4 vCPUs (AMD EPYC).", "PBE0 single points without and with spin–orbit coupling, in the DFT code, 3 runs (1 to 3 atoms): 4 to 95 s each on 4 vCPUs (AMD EPYC).", "CCSD(T) in a triple-zeta basis, and MP2 in a quadruple-zeta one, in the DFT code, 3 runs (2 to 3 atoms): 114 to 414 s each on 8 vCPUs (AMD EPYC).", "CCSD(T) in a triple-zeta basis, and MP2 in a quadruple-zeta one, in the DFT code (1 atoms): 5 s on 4 vCPUs (AMD EPYC).", "PBE0-D3(BJ) single points of the two unrelaxed fragments, in the DFT code (2 atoms): 33 s on 4 vCPUs (AMD EPYC)."]}